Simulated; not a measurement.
{"formula": "CsRb2MoCl6", "space_group": "Pmmn", "property": "orbital make-up of the electronic states", "method": {"name": "r²SCAN+U+rVV10 (U = 2.7 eV on Mo), with Löwdin's projections of the states", "program": "our DFT code", "known_error": "In our tests on eleven compounds of Cr to Ni, VASP's U, which acts on other orbitals than our DFT code's, gave the d states 1 to 9 points more of the valence edge, in one made the lowest empty state another band's, and moved the d states' centre up by up to 0.4 eV and the anion's p down by up to 0.6 in the five where those were compared, while another choice of orbitals often changes a share by 10 to 60% of itself."}, "notes": ["Our DFT code projects the states on free atoms' orbitals, made orthogonal by Löwdin's method, and our own script averages over energy, so counts and shares are approximate.", "A shell's centre is the mean energy of the middle 80% of its filled states, over all its element's atoms, and its marks are the means around their 10% and 90% points. Its count includes its share of the bonds, so a formally empty shell has one too.", "Energies are from the valence-band top, and states are counted down to −17 eV. A shell may have gaps between its marks, so its centre is a mean and needn't be a level. Weight in a distant band can pull a mark far out, and the centre too.", "The U lowers the filled states of the shell that it acts on and raises the empty ones, so these figures depend on its size.", "The shares of the highest filled and the lowest empty state are means over any states that are degenerate with them. Those within 0.3 eV can differ, since a flatter band nearby can outweigh that state.", "The rest of the states lies in shells that aren't named, such as most elements' outer s, or in no orbital, as between the atoms. Most metals' empty p shells aren't projected on, so their neighbours' counts and shares take in part of that weight.", "The empty d shell of Cs isn't projected on, so the other atoms' shares take in part of that weight.", "These states are calculated without spin–orbit coupling, which would split Cs 5p and Rb 4p.", "The remaining notes are on the crystal's structure and ground state.", "r²SCAN+U+rVV10 can choose the wrong magnetic order, or give one to a crystal that really has none."], "caution": "The crystal's structure or ground state is in some doubt; see the notes after the results.", "structure": {"origin_choice": 2, "cell": {"a": 7.146, "b": 10.921, "c": 9.207}, "sites": [["Cs", "2a", 0.25, 0.25, 0.1653], ["Rb", "4e", 0.25, 0.0443, 0.6612], ["Mo", "2b", 0.25, 0.75, 0.326], ["Cl", "4e", 0.25, 0.5239, 0.3217], ["Cl", "4f", 0.5017, 0.25, 0.8595], ["Cl", "4f", 0.5124, 0.25, 0.4772]], "relaxed_in": "r²SCAN+U+rVV10 (U = 2.7 eV on Mo)", "starting_structure": "a calculated one from the Alexandria database"}, "values": {"filled_shells": {"Cs 5p": {"electrons_per_atom": 6.0, "centre_eV": -7.16, "lower_mark_eV": -7.2, "upper_mark_eV": -6.7}, "Rb 4p": {"electrons_per_atom": 6.0, "centre_eV": -9.58, "lower_mark_eV": -9.6, "upper_mark_eV": -9.5}, "Mo 4d": {"electrons_per_atom": 4.5, "centre_eV": -2.43, "lower_mark_eV": null, "upper_mark_eV": -0.1}, "Cl 3p": {"electrons_per_atom": 5.6, "centre_eV": -2.02, "lower_mark_eV": -3.4, "upper_mark_eV": -1.0}}, "shares_within_0.3_eV_of_the_valence_band_top_percent": {"Cl 3p": 49, "Mo 4d": 48, "the rest": 3}, "shares_within_0.3_eV_of_the_conduction_band_bottom_percent": {"Mo 4d": 60, "Cl 3p": 26, "the rest": 13}, "shares_of_the_highest_filled_state_percent": {"Cl 3p": 52, "Mo 4d": 46, "the rest": 2}, "shares_of_the_lowest_empty_state_percent": {"Mo 4d": 61, "Cl 3p": 22, "the rest": 17}}, "ground_state": {"method": "r²SCAN+U+rVV10", "program": "our DFT code", "energy_above_hull_meV_per_atom": 41, "magnetic_order": "antiferromagnetic"}, "notes_on_the_results": {"notes": ["Part of Mo 4d lies far down, among the s bands, which pull its lower mark down to −5.9 eV, so that isn't given as a value.", "The highest energy at which Cs 5p holds most of the states is −7.09 eV, and the next band begins 3.05 eV above that. The highest energy at which Rb 4p holds most of the states is −9.49 eV, and the next band begins 2.25 eV above that.", "The remaining notes are on the crystal's structure and ground state.", "The spins lie 7.1 Å or more apart and hardly couple, so they would be paramagnetic at all but the lowest temperatures.", "The gap in r²SCAN+U+rVV10 may be too narrow, but a U on Mo or W can also open a gap in a crystal that is really a metal."]}, "run_times": {"this_property": ["Our DFT code, r²SCAN+U+rVV10 single point with density of states (20 atoms, 36 k-points, 240-point k-mesh for the density of states, spin-polarised): 3.3 min on 16 vCPUs (Intel Xeon)."]}}